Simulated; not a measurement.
{"formula": "SrLa3Fe", "space_group": "Pm-3m", "property": "altermagnetism and spin splitting", "method": {"name": "r²SCAN", "program": "dft", "known_error": "Its classing of a given order agreed with a second analysis for all 137 antiferromagnets in our tests, so it is as sure as the calculated order and structure."}, "notes": ["In the calculated order, spins are opposed in all of the Fe–Fe pairs at 5.68 Å and in none at 8.04 Å. The real crystal's pattern can be another.", "The remaining notes are on the crystal's structure and ground state.", "r²SCAN puts the magnetic metals Cr, Fe and Co too low in energy beside many of their compounds, so one that has been made can seem unstable, most of all where that element is among its competing phases.", "r²SCAN can give a metal moments that are too large, or that the real one lacks, and can choose the wrong order."], "structure": {"cell": {"a": 5.684}, "sites": [["Sr", "1a", 0, 0, 0], ["La", "3c", 0, 0.5, 0.5], ["Fe", "1b", 0.5, 0.5, 0.5]], "relaxed_in": "r²SCAN", "starting_structure": "a calculated one from the Alexandria database"}, "values": {"is_altermagnet": false, "largest_spin_moment_within_a_sphere_μB": 1.77}, "ground_state": {"method": "r²SCAN", "program": "dft", "energy_above_hull_meV_per_atom": 181, "magnetic_order": "antiferromagnetic"}, "notes_on_the_results": {"notes": ["It isn't an altermagnet, since a translation takes one spin's atoms to the other's, which makes the two spins' bands the same at every k-point. None of the orders that were searched is one."]}}